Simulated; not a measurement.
{"formula": "C24H46Cl2P2Pd", "space_group": "P-1", "property": "band gap under pressure", "method": {"name": "r²SCAN+rVV10, from cells of slightly less and more volume with the shape and atoms relaxed, at 0 K", "program": "dft", "known_error": "In our tests of r²SCAN on nine mostly stiff crystals without moments, the gap's dE/d ln V was on average 1.0 eV from the measured one and its dE/dP 7 meV per GPa, though a soft crystal's error per GPa can be many times that."}, "notes": ["Its molecules, chains or layers are only weakly bound to one another, so the modulus, and any slope per GPa, is rough.", "The remaining notes are on the crystal's structure and ground state.", "In a crystal of molecules, the gap in r²SCAN+rVV10 was typically 35 to 45% narrower than by G₀W₀ in our tests."], "caution": "Some of these results are doubtful; see the notes after them.", "values": {"gap_slope_with_pressure_meV_per_GPa": 67.6, "gap_slope_with_log_volume_eV": -0.85, "least_direct_gap_slope_with_log_volume_eV": -0.8, "hydrostatic_bulk_modulus_GPa": 12.5}, "structure": {"cell": {"a": 8.122, "b": 9.152, "c": 9.22, "alpha": 85.88, "beta": 65.59, "gamma": 86.96}, "sites": [["Pd", "1a", 0, 0, 0], ["C", "2i", 0.0098, 0.3421, 0.8006], ["C", "2i", 0.0197, 0.7889, 0.428], ["C", "2i", 0.1047, 0.2639, 0.644], ["C", "2i", 0.0945, 0.5148, 0.2081], ["C", "2i", 0.1861, 0.8711, 0.3102], ["C", "2i", 0.2505, 0.6879, 0.8697], ["C", "2i", 0.2565, 0.5271, 0.2509], ["C", "2i", 0.2968, 0.8016, 0.1494], ["C", "2i", 0.3356, 0.7811, 0.7133], ["C", "2i", 0.386, 0.6514, 0.1618], ["C", "2i", 0.4069, 0.6793, 0.5753], ["C", "2i", 0.4849, 0.877, 0.7106], ["P", "2i", 0.1423, 0.7889, 0.0513], ["H", "2i", -0.0001, 0.4375, 0.2951], ["H", "2i", 0.0594, 0.1386, 0.4767], ["H", "2i", 0.0615, 0.6962, 0.4872], ["H", "2i", 0.1129, 0.3656, 0.8427], ["H", "2i", 0.1446, 0.9813, 0.2824], ["H", "2i", 0.1403, 0.4633, 0.0939], ["H", "2i", 0.1413, 0.6246, 0.8669], ["H", "2i", 0.1821, 0.1701, 0.6671], ["H", "2i", 0.2039, 0.3374, 0.5562], ["H", "2i", 0.2086, 0.5373, 0.3791], ["H", "2i", 0.2282, 0.8529, 0.7019], ["H", "2i", 0.2775, 0.885, 0.368], ["H", "2i", 0.2982, 0.6164, 0.5714], ["H", "2i", 0.3323, 0.4225, 0.227], ["H", "2i", 0.3509, 0.6087, 0.8812], ["H", "2i", 0.4037, 0.8774, 0.0774], ["H", "2i", 0.4099, 0.1884, 0.2675], ["H", "2i", 0.4321, 0.959, 0.8006], ["H", "2i", 0.4745, 0.6204, 0.041], ["H", "2i", 0.4773, 0.6657, 0.2197], ["H", "2i", 0.4724, 0.7404, 0.4608], ["H", "2i", 0.45, 0.0649, 0.4059], ["H", "2i", 0.5067, 0.6008, 0.5886], ["Cl", "2i", 0.2044, 0.1538, 0.025]], "relaxed_in": "r²SCAN+rVV10", "starting_structure": "a measured one from the Crystallography Open Database"}, "ground_state": {"method": "r²SCAN+rVV10", "program": "dft", "energy_above_hull_meV_per_atom": 54, "band_gap_eV": 2.98, "magnetic_order": "none"}, "notes_on_the_results": {"notes": ["With 2% less and more volume (steps of 0.02 in ln V), and the shape and atoms relaxed, the pressure changes by +0.27 and −0.23 GPa, which is a bulk modulus of 12.5 GPa. Each 1% of volume changes a by 0.47%, b by 0.22% and c by 0.38%, and the angles too.", "The r²SCAN+rVV10 gap changes by +18 meV when squeezed and by −16 meV when stretched, so dE/d ln V is −0.85 eV and dE/dP is 67.6 meV per GPa.", "The least direct gap changes by +17 meV when squeezed and by −16 meV when stretched, so its dE/d ln V is −0.80 eV and its dE/dP is 64.2 meV per GPa.", "A slope of under 1 eV in the volume is within the method's error, so even its sign is unsure."]}, "run_times": {"this_property": ["r²SCAN+rVV10 relaxation in a fixed cell, 11 runs (75 atoms, 64 k-points): from 37 s (1 step) to 2.6 min (6 steps) on 16 vCPUs (Intel Xeon), summing to 17 min.", "r²SCAN+rVV10 single point with band energies, 3 runs (75 atoms, 3×3×3 k-mesh): from 35 s to 40 s (both of those: bands at 67 k-points) on 16 vCPUs (Intel Xeon), summing to 1.9 min.", "Together these used 5.0 vCPU-hours."]}}